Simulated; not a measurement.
{"formula": "HgIn2S4", "space_group": "Fd-3m", "property": "Bader charges", "method": {"name": "r²SCAN, with Bader's analysis of the density", "program": "our DFT code", "known_error": "In our tests on over 100 crystals, our DFT code's and VASP's mean charges of an element differed by 0.01 e in the median, and by about 0.3 e at most, in perchlorates, where our DFT code's match a calculation with all the electrons."}, "notes": ["A Bader charge is not an oxidation state: in a salt it's usually smaller, and in an alloy it also counts how the atoms share the space.", "Our own script averages the atoms' charges, and gives any maximum of the density on a bond between two like atoms of a non-metal or metalloid to those atoms.", "The values leave out spin–orbit coupling."], "caution": "The crystal's structure or ground state is in some doubt; see the notes after the results.", "structure": {"origin_choice": 2, "cell": {"a": 10.943}, "sites": [["Hg", "8a", 0.125, 0.125, 0.125], ["In", "16d", 0.5, 0.5, 0.5], ["S", "32e", 0.2601, 0.2601, 0.2601]], "relaxed_in": "r²SCAN", "starting_structure": "a measured one from the Crystallography Open Database"}, "values": {"mean_charges_e": {"Hg": 0.64, "In": 1.46, "S": -0.89}, "mean_basin_volumes_Å3": {"Hg": 25.8, "In": 15.2, "S": 26.9}}, "ground_state": {"method": "r²SCAN", "program": "our DFT code", "energy_above_hull_meV_per_atom": 0, "magnetic_order": "none"}, "notes_on_the_results": {"notes": ["The remaining notes are on the crystal's structure and ground state.", "Learned potentials relaxed some other structures of this formula and put them higher, and DFT didn't calculate them, so one may still be lower.", "Without spin–orbit coupling, a narrow gap in r²SCAN of a compound of Sb, Te, Hg or Tl can be too wide as well as too narrow."]}, "run_times": {"this_property": ["Our DFT code, r²SCAN single point with Bader charges (14 atoms, 5×5×5 k-mesh): 19 s on 4 vCPUs (AMD EPYC)."]}}